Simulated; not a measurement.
{"formula": "RbCoCr2O8", "space_group": "P-1", "property": "relaxed structure and formation energy", "method": {"name": "r²SCAN+U (U = 2.3 eV on Co and 1 eV on Cr)", "program": "dft", "known_error": "On oxides and halides with a U in our tests, it missed measured formation enthalpies by 0.03 eV per atom and volumes by 1% on average. Its competing phases and elements may have used any of our builds. Put on one zero, their energies agreed within 0.13 meV per atom in nine of ten, but about one magnetic run in fifty ended in another state."}, "notes": ["The hull is built from a list of measured and predicted phases of these elements, in the same method. Most of those were relaxed by a learned potential and then loosely by DFT, which in a few left the potential's cell as it was.", "The energies of the metals with a U, and of O₂, F₂ and Cl₂, each have a shift that is fitted to measured formation enthalpies.", "A label such as O1 counts that element's sites, in the structure's order.", "The formation energy is relative to bcc Rb, Co's fitted energy, Cr's fitted energy and O₂'s fitted energy.", "Our list of phases has no other structure of this formula, so none was compared.", "In a compound of low-spin Fe, Co or Ni without moments, the gap in r²SCAN+U can be too wide as well as too narrow."], "values": {"formation_energy_eV_per_atom": -1.645, "energy_above_hull_meV_per_atom": 37, "band_gap_eV": 1.93, "gap_is_direct": false, "least_direct_gap_eV": 1.99, "density_g_per_cm3": 3.58, "volume_Å3_per_atom": 14.54, "magnetic_order": "none", "dimensions_of_bonding": 3, "is_polar": false, "nearest_neighbours_Å": {"Cr–O": 1.6, "Co–O": 1.86, "Rb–O": 3.03}, "neighbours": {"Rb": "12 O at 3.03 to 3.63 Å and 2 Cr at 3.57 Å [4 more O at 4.26 to 4.36 Å]", "Co": "6 O (2 at 1.86 and 4 at 1.89 Å) [CoO₆ octahedron]", "Cr": "4 O (1 at 1.60, 1 at 1.63 and 2 at 1.67 Å) [CrO₄ tetrahedron]", "O1": "1 Cr at 1.67 Å, 1 Co at 1.89 Å (Cr–O–Co 125°) and 2 Rb at 3.56 and 3.63 Å", "O2": "1 Cr at 1.67 Å, 1 Co at 1.89 Å (Cr–O–Co 136°) and 1 Rb at 3.22 Å", "O3": "1 Cr at 1.63 Å and 1 Co at 1.86 Å (Cr–O–Co 151°)", "O4": "1 Cr at 1.60 Å and 3 Rb (1 at 3.03, 1 at 3.04 and 1 at 3.21 Å)"}, "shortest_distances_of_other_pairs_Å": {"Co–Cr": 3.16, "Cr–Cr": 3.81}, "lowest_mixture_of_other_formulas": [{"formula": "CoCrO4", "space_group": "Cmcm", "share_of_atoms": 0.5, "formation_energy_eV_per_atom": -1.587, "structure_is_from": "the Materials Project"}, {"formula": "Rb2Cr2O7", "space_group": "C2/c", "share_of_atoms": 0.458, "formation_energy_eV_per_atom": -1.94, "structure_is_from": "the Materials Project"}, {"formula": "O2", "share_of_atoms": 0.042}], "energy_above_that_mixture_meV_per_atom": 37}, "structure": {"cell": {"a": 4.848, "b": 5.136, "c": 8.354, "alpha": 71.2, "beta": 77.2, "gamma": 62.82}, "sites": [["Rb", "1a", 0, 0, 0], ["Co", "1h", 0.5, 0.5, 0.5], ["Cr", "2i", 0.1708, 0.2284, 0.3133], ["O", "2i", 0.212, 0.559, 0.693], ["O", "2i", 0.2345, 0.8647, 0.3619], ["O", "2i", 0.3063, 0.2985, 0.4496], ["O", "2i", 0.3252, 0.3143, 0.1253]], "relaxed_in": "r²SCAN+U (U = 2.3 eV on Co and 1 eV on Cr)", "before_relaxation": {"source": "a calculated one from the Open Quantum Materials Database", "space_group": "P-1", "cell": {"a": 4.894, "b": 5.113, "c": 8.2, "alpha": 71.84, "beta": 76.04, "gamma": 64.26}, "sites": [["Rb", "1a", 0, 0, 0], ["Co", "1h", 0.5, 0.5, 0.5], ["Cr", "2i", 0.1752, 0.2194, 0.3076], ["O", "2i", 0.2057, 0.5798, 0.7006], ["O", "2i", 0.2411, 0.8572, 0.3419], ["O", "2i", 0.2881, 0.2747, 0.4632], ["O", "2i", 0.3522, 0.32, 0.1206]]}}, "notes_on_the_results": {"notes": ["DFT reaches this structure both by itself and after a learned potential has taken the relaxation's first steps. No distortion of lower symmetry was looked for, except any that an order of spins or orbitals brings, so the crystal may be unstable against one.", "Through its 6 O, Co shares corners with 6 Cr. Through its 4 O, Cr shares corners with 3 Co. That count leaves out Rb.", "This is the lowest state found from five collinear starts. With the two compared states relaxed and with the full k-points, this state lies 50 meV per Co below parallel spins.", "Occupations of the d shells' natural orbitals, out of 1 for each spin, with U = 2.3 eV on Co and 1 eV on Cr: Co, 0.98 × 3, 0.34, 0.31 in both spins; Cr, 0.45 × 2, 0.44, 0.43, 0.40 in both spins.", "A run that starts from free atoms' orbitals, with high parallel spins, ends instead in another insulating state with moments of 2.9 μB. That lies 37 meV per atom above the lowest state that a search of the orbitals finds, with both on a starting guess that a learned potential had relaxed and DFT hadn't.", "The band gap is indirect, from the zone-boundary point k = (0.5, 0.5, 0.5) to Γ. The least direct gap lies at the zone-boundary point k = (0.5, 0, 0.5). Here k is in the reciprocal axes of the conventional cell."]}, "run_times": {"relaxation_and_ground_state": ["The learned potential PET-OMat, first guess at the structure, which DFT may not use (12 atoms): 20 s on 4 vCPUs (AMD EPYC).", "r²SCAN+U single point, 13 runs (12 atoms): from 9 s (40 k-points, light settings) to 71 s (60 k-points, spin-polarised) on 4 vCPUs (Intel Xeon), summing to 7.0 min.", "r²SCAN+U single point, 20 runs: from 9 s (24 atoms, 20 k-points, spin-polarised, light settings) to 77 s (24 atoms, 112 k-points, spin-polarised) on 16 vCPUs, summing to 8.0 min.", "r²SCAN+U search for the lowest filling of the orbitals, 4 runs (12 atoms, 18 k-points, spin-polarised, light settings): 2.1 to 8.2 min each on 4 vCPUs (Intel Xeon), summing to 19 min.", "r²SCAN+U relaxation, 8 runs: from 20 s (12 atoms, 40 k-points, spin-polarised, 7 steps) to 97 s (12 atoms, 108 k-points, spin-polarised, 13 steps) on 16 vCPUs, summing to 5.0 min.", "r²SCAN+U single point with band energies, 2 runs (12 atoms, 224 k-points): 12 s (bands at 202 k-points) and 17 s (bands at 67 k-points) on 16 vCPUs (Intel Xeon).", "Together these used 5.3 vCPU-hours."]}}